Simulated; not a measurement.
{"material": "amorphous Nb₀.₈Y₀.₂O₂.₃ on monolayer WSe₂", "family": "amorphous insulators on monolayer channels", "design": {"channel": "WSe2", "host": "Nb", "guest": "Y", "share": 0.2, "nitrogen": 0}, "what": "one periodic stack of amorphous Nb₀.₈Y₀.₂O₂.₃ and monolayer WSe₂, with two interfaces", "formula": "Nb29W12Y7H8O87Se24", "method": "A stack is periodic, with one perfect trigonal prismatic sheet of 12 formula units between the two faces of a film of the insulator. The film was melted and quenched alone by the learned potential PET-MAD, with every mass set to 25 u, and four hydrogens on each face, which extra anions balance (two H₂O in an oxide). Restraints kept it within 21 Å, the anions apart, and each hydrogen on an anion near its face. That potential, with D3's dispersion, laid the sheet on the film and set the stack's height. Then r²SCAN+rVV10 relaxed its atoms for up to about eight steps at Γ, and r²SCAN at one other k-point lined up the sheet and the film's middle by the potentials at their atoms. The insulator's edges are medians over 6 cells of the glass alone, which PET-MAD quenched and r²SCAN relaxed. They are from PBE0 with 1/ε∞ of exact exchange, in one snapshot of PET-MAD's zero-point and 300 K vibrations. The sheet is cut from the 2H crystal, as r²SCAN+rVV10 relaxes that. Its edges are the free sheet's in HSE06, each moved as spin–orbit coupling moves r²SCAN's. The code is our DFT code, but for the crystal, the spin–orbit shifts and the glass's ε∞, which are VASP's.", "check_against_measurements": {"summary": "This method failed its check, against 20 barriers for holes by photoemission on MoS₂ and WS₂ of one or more layers. A change of insulator was 1.31 eV off (root mean square), where 0.5 was allowed and predicting no change gives 1.28. The values were 1.0 eV off, and the worst, one each of TiO₂ and ZnO, 2.5 eV. Three changes of channel on silica were 0.95 eV off, against 0.57. Six conduction edges by internal photoemission were from 0.4 eV too low to 1.4 eV too high. These figures are from before hydrogen was tethered to the anions in the melt. The channel's gap, which the barrier for electrons subtracts, is unchecked, as are the density, the permittivity and the bonds.", "properties": {}}, "caveats": ["The barriers rest on the dipoles of the film's faces, which the potential and the assumed amount of hydrogen set, and the standard errors leave that out. The potential feels no long-range field, and nothing keeps a film unpolarised. So a stack's barriers are for the film's middle, between faces whose own can differ by 2 eV. An insulator that is grown on a sheet may meet it quite differently, and its screening of the sheet's gap isn't included.", "A stack has a gap if r²SCAN gives it over 0.3 eV at its one k-point. The others are averaged in, and the mean is unsound if they are the majority.", "By our own rule, a cell is partly crystallised if its cations' strongest Bragg peak is over half a perfect crystal's. Glassy ones have 0.15 to 0.4 of it, and some lie between.", "The hybrid's gaps of these glasses can miss those of real films by about 2 eV either way. Silica's is 9.9 eV against a measured 8.9 (Afanas'ev and Stesmans, 2000).", "The quick quench leaves defects in some films, such as molecules of water, or silicon with under four anions."], "this_stack": {"electron_barrier_ev": -0.601, "hole_barrier_ev": 4.141, "r2scan_gap_at_one_k_point_ev": 0.793}, "mean_of_all_stacks": {"electron_barrier_ev": -0.048, "hole_barrier_ev": 3.588, "percent_with_a_gap": 100.0}, "partly_crystallised": false, "strongest_bragg_peak_of_the_cations": 0.223, "closest_pair_across_without_hydrogen": {"atoms": "Se–O", "angstrom": 2.95}, "hydrogens_on_no_anion": 0, "oxygens_with_two_or_more_hydrogens": 2, "quench_ps": 13.8, "structure_from_learned_potential": {"lattice_angstrom": [[11.424, 0.0, 0.0], [-5.712, 9.894, 0.0], [0.0, 0.0, 25.573]], "sites_fractional": [["W", 0.1438, 0.6361, 0.0678], ["Se", 0.8098, 0.3023, 0.0026], ["Se", 0.8105, 0.3027, 0.1321], ["W", 0.309, 0.9679, 0.0688], ["Se", 0.9776, 0.6361, 0.0025], ["Se", 0.9767, 0.636, 0.1324], ["W", 0.1438, 0.1363, 0.0677], ["Se", 0.8111, 0.8028, 0.0023], ["Se", 0.8101, 0.8031, 0.1318], ["W", 0.3101, 0.4683, 0.0671], ["Se", 0.9782, 0.1369, 0.0022], ["Se", 0.9772, 0.1366, 0.1326], ["W", 0.4772, 0.8019, 0.0676], ["Se", 0.1437, 0.4697, 0.0023], ["Se", 0.1442, 0.4693, 0.1324], ["W", 0.4768, 0.3027, 0.0677], ["Se", 0.1448, 0.9696, 0.0028], ["Se", 0.1426, 0.9694, 0.1332], ["W", 0.6437, 0.6356, 0.0673], ["Se", 0.3109, 0.302, 0.0021], ["Se", 0.3107, 0.303, 0.1328], ["W", 0.8117, 0.9703, 0.0671], ["Se", 0.4772, 0.6357, 0.0022], ["Se", 0.4766, 0.6342, 0.1319], ["W", 0.6436, 0.1356, 0.0676], ["Se", 0.3105, 0.803, 0.003], ["Se", 0.3108, 0.8014, 0.1332], ["W", 0.8105, 0.4697, 0.0674], ["Se", 0.4744, 0.1328, 0.0042], ["Se", 0.4772, 0.1367, 0.1328], ["W", 0.9775, 0.803, 0.0675], ["Se", 0.6438, 0.4692, 0.0029], ["Se", 0.6439, 0.4694, 0.1327], ["W", 0.9775, 0.3027, 0.0674], ["Se", 0.6437, 0.9693, 0.0024], ["Se", 0.6448, 0.9693, 0.1318], ["O", 0.1201, 0.782, 0.7053], ["O", 0.4556, 0.7671, 0.7795], ["O", 0.3238, 0.5597, 0.3305], ["Nb", 0.6513, 0.2288, 0.2842], ["O", 0.4362, 0.1232, 0.5432], ["Y", 0.2505, 0.1608, 0.5723], ["O", 0.3068, 0.3212, 0.3084], ["O", 0.746, 0.8908, 0.4465], ["Nb", 0.0789, 0.2327, 0.466], ["Nb", 0.5403, 0.9085, 0.2743], ["Nb", 0.2547, 0.0163, 0.69], ["O", 0.8241, 0.2985, 0.727], ["O", 0.1345, 0.9438, 0.5376], ["Nb", 0.8365, 0.7768, 0.4347], ["Nb", 0.2759, 0.9432, 0.3301], ["Nb", 0.9336, 0.003, 0.6529], ["O", 0.5056, 0.6196, 0.4191], ["O", 0.1063, 0.9195, 0.3073], ["O", 0.0455, 0.3926, 0.6411], ["O", 0.4572, 0.1067, 0.3312], ["O", 0.143, 0.1331, 0.8383], ["O", 0.0985, 0.9589, 0.6504], ["O", 0.3429, 0.8607, 0.2841], ["O", 0.477, 0.3601, 0.5689], ["O", 0.0512, 0.0582, 0.4299], ["O", 0.8455, 0.115, 0.6636], ["Nb", 0.2898, 0.6725, 0.5215], ["O", 0.5919, 0.5945, 0.6329], ["O", 0.8623, 0.8109, 0.5131], ["Nb", 0.0217, 0.7694, 0.5282], ["O", 0.9639, 0.0045, 0.7306], ["Y", 0.7724, 0.0166, 0.3694], ["O", 0.7339, 0.5972, 0.4201], ["O", 0.2635, 0.1113, 0.3643], ["Nb", 0.7746, 0.9673, 0.517], ["O", 0.4852, 0.3671, 0.3983], ["O", 0.6578, 0.3549, 0.3454], ["O", 0.2209, 0.089, 0.7457], ["Nb", 0.658, 0.9897, 0.6825], ["O", 0.2298, 0.8368, 0.3856], ["O", 0.8811, 0.8692, 0.3677], ["O", 0.003, 0.477, 0.8189], ["O", 0.0683, 0.464, 0.3586], ["O", 0.7072, 0.3845, 0.8028], ["O", 0.5818, 0.281, 0.9121], ["O", 0.2375, 0.267, 0.502], ["O", 0.5193, 0.2923, 0.267], ["O", 0.3351, 0.9421, 0.6221], ["O", 0.8661, 0.4572, 0.4445], ["Nb", 0.7137, 0.717, 0.5806], ["Nb", 0.1983, 0.402, 0.666], ["Y", 0.0723, 0.6266, 0.4138], ["O", 0.4552, 0.0263, 0.8405], ["O", 0.0707, 0.1488, 0.6218], ["O", 0.6355, 0.6005, 0.7707], ["O", 0.3613, 0.1805, 0.6508], ["Y", 0.2732, 0.7405, 0.6583], ["Nb", 0.6775, 0.4358, 0.5501], ["O", 0.9959, 0.7678, 0.4475], ["O", 0.8928, 0.5372, 0.6709], ["O", 0.7112, 0.0901, 0.5185], ["O", 0.6282, 0.1016, 0.6256], ["Nb", 0.4335, 0.272, 0.3337], ["Y", 0.8259, 0.3239, 0.6415], ["O", 0.6317, 0.5784, 0.5271], ["O", 0.3641, 0.9434, 0.7232], ["O", 0.1185, 0.6783, 0.5024], ["Nb", 0.9949, 0.4969, 0.2942], ["Nb", 0.0735, 0.149, 0.7725], ["O", 0.7317, 0.9451, 0.285], ["O", 0.2137, 0.7824, 0.8017], ["O", 0.5364, 0.8558, 0.3542], ["O", 0.9597, 0.0922, 0.518], ["O", 0.5849, 0.3376, 0.7056], ["O", 0.7074, 0.1434, 0.3304], ["O", 0.6216, 0.0348, 0.7502], ["O", 0.0184, 0.1465, 0.3312], ["O", 0.0775, 0.3711, 0.2725], ["O", 0.5842, 0.0754, 0.2379], ["O", 0.4955, 0.834, 0.6604], ["Y", 0.5282, 0.6682, 0.7148], ["O", 0.4999, 0.7813, 0.2303], ["Nb", 0.9745, 0.7132, 0.6555], ["O", 0.6609, 0.38, 0.62], ["O", 0.7311, 0.1995, 0.8452], ["O", 0.3482, 0.5555, 0.5098], ["O", 0.1151, 0.6278, 0.2468], ["Nb", 0.8268, 0.2743, 0.4774], ["Nb", 0.4931, 0.3822, 0.6476], ["O", 0.0232, 0.3578, 0.4915], ["Nb", 0.174, 0.3729, 0.3292], ["Nb", 0.5732, 0.4189, 0.7666], ["O", 0.4531, 0.2859, 0.8154], ["O", 0.8384, 0.6203, 0.5691], ["Nb", 0.4493, 0.9215, 0.7816], ["Nb", 0.6826, 0.3956, 0.4164], ["O", 0.2989, 0.5765, 0.6939], ["Y", 0.4436, 0.4475, 0.4786], ["O", 0.7903, 0.3483, 0.5437], ["O", 0.9523, 0.2038, 0.7976], ["O", 0.1747, 0.3303, 0.4052], ["O", 0.0835, 0.7321, 0.5989], ["Nb", 0.4143, 0.682, 0.3845], ["O", 0.8326, 0.7839, 0.2593], ["Nb", 0.478, 0.0132, 0.5753], ["O", 0.7162, 0.8698, 0.6979], ["O", 0.2476, 0.6259, 0.5892], ["O", 0.1613, 0.2977, 0.7286], ["Nb", 0.8613, 0.3095, 0.7953], ["O", 0.3079, 0.3706, 0.6213], ["O", 0.6241, 0.7916, 0.5426], ["O", 0.6752, 0.2266, 0.4331], ["O", 0.8548, 0.7835, 0.6441], ["O", 0.8791, 0.1717, 0.4313], ["O", 0.8231, 0.3736, 0.2623], ["O", 0.2868, 0.6688, 0.433], ["O", 0.4251, 0.8581, 0.5303], ["Nb", 0.0672, 0.0312, 0.3591], ["O", 0.4398, 0.4385, 0.7114], ["Nb", 0.574, 0.2266, 0.849], ["O", 0.8122, 0.931, 0.5924], ["O", 0.9601, 0.6025, 0.3373], ["O", 0.5906, 0.3625, 0.4832], ["H", 0.2008, 0.71, 0.2547], ["H", 0.858, 0.7869, 0.2231], ["H", 0.9109, 0.8, 0.2795], ["H", 0.7622, 0.8834, 0.2719], ["H", 0.1663, 0.7809, 0.7686], ["H", 0.1821, 0.8204, 0.8282], ["H", 0.0726, 0.5645, 0.8072], ["H", 0.2366, 0.1558, 0.8401]]}, "structure_after_r2scan": {"lattice_angstrom": [[11.424, 0.0, 0.0], [-5.712, 9.894, 0.0], [0.0, 0.0, 25.573]], "sites_fractional": [["W", 0.0953, 0.6058, 0.0698], ["Se", 0.7625, 0.2733, 0.004], ["Se", 0.7611, 0.2724, 0.1343], ["W", 0.2616, 0.9388, 0.0701], ["Se", 0.9289, 0.6061, 0.0044], ["Se", 0.9285, 0.6053, 0.1352], ["W", 0.0952, 0.1059, 0.07], ["Se", 0.762, 0.7719, 0.0045], ["Se", 0.7614, 0.7726, 0.1347], ["W", 0.2617, 0.4389, 0.0695], ["Se", 0.9297, 0.1065, 0.0041], ["Se", 0.9283, 0.1061, 0.1352], ["W", 0.429, 0.772, 0.069], ["Se", 0.0952, 0.4393, 0.0043], ["Se", 0.095, 0.439, 0.135], ["W", 0.4286, 0.2724, 0.0698], ["Se", 0.0953, 0.9391, 0.0047], ["Se", 0.095, 0.939, 0.1354], ["W", 0.5945, 0.6054, 0.0698], ["Se", 0.2619, 0.272, 0.0044], ["Se", 0.2621, 0.2728, 0.1352], ["W", 0.763, 0.94, 0.0692], ["Se", 0.4285, 0.6049, 0.004], ["Se", 0.4275, 0.6052, 0.1349], ["W", 0.5949, 0.1063, 0.0689], ["Se", 0.2616, 0.7726, 0.0043], ["Se", 0.2635, 0.7726, 0.1347], ["W", 0.7618, 0.4397, 0.0695], ["Se", 0.426, 0.1043, 0.0047], ["Se", 0.4291, 0.1059, 0.1352], ["W", 0.9288, 0.7722, 0.0699], ["Se", 0.5949, 0.4398, 0.0046], ["Se", 0.5953, 0.4392, 0.1352], ["W", 0.9287, 0.2725, 0.0695], ["Se", 0.5958, 0.9396, 0.0036], ["Se", 0.5957, 0.9402, 0.1332], ["O", 0.1205, 0.7877, 0.7006], ["O", 0.4453, 0.7597, 0.7733], ["O", 0.3547, 0.5825, 0.3303], ["Nb", 0.681, 0.2392, 0.2832], ["O", 0.4555, 0.1358, 0.5416], ["Y", 0.1976, 0.1546, 0.574], ["O", 0.3438, 0.3442, 0.3095], ["O", 0.7797, 0.9123, 0.4492], ["Nb", 0.1126, 0.2598, 0.4611], ["Nb", 0.5718, 0.916, 0.2759], ["Nb", 0.2424, 0.0077, 0.6858], ["O", 0.8104, 0.2808, 0.724], ["O", 0.1619, 0.958, 0.5347], ["Nb", 0.8637, 0.7898, 0.4317], ["Nb", 0.3046, 0.9565, 0.3288], ["Nb", 0.9202, 0.9969, 0.6615], ["O", 0.5361, 0.6336, 0.419], ["O", 0.1322, 0.9309, 0.3082], ["O", 0.0516, 0.3976, 0.6421], ["O", 0.4873, 0.1218, 0.3297], ["O", 0.1607, 0.1542, 0.8369], ["O", 0.0818, 0.9507, 0.646], ["O", 0.3763, 0.8739, 0.2854], ["O", 0.4955, 0.382, 0.5662], ["O", 0.0857, 0.0869, 0.4271], ["O", 0.8317, 0.1098, 0.6548], ["Nb", 0.313, 0.6854, 0.5181], ["O", 0.5822, 0.6098, 0.6306], ["O", 0.8909, 0.8184, 0.5077], ["Nb", 0.047, 0.7854, 0.5263], ["O", 0.9594, 0.0047, 0.7365], ["Y", 0.7975, 0.0342, 0.373], ["O", 0.764, 0.6082, 0.4178], ["O", 0.2928, 0.1263, 0.3617], ["Nb", 0.8212, 0.9899, 0.5192], ["O", 0.5158, 0.3753, 0.3998], ["O", 0.69, 0.3672, 0.3466], ["O", 0.2156, 0.0911, 0.7389], ["Nb", 0.6465, 0.9989, 0.681], ["O", 0.2636, 0.8539, 0.3852], ["O", 0.9074, 0.8953, 0.3671], ["O", 0.9849, 0.4739, 0.8141], ["O", 0.091, 0.4705, 0.3564], ["O", 0.6941, 0.3696, 0.7972], ["O", 0.5624, 0.2638, 0.9107], ["O", 0.259, 0.2843, 0.503], ["O", 0.5543, 0.3108, 0.2676], ["O", 0.3256, 0.9396, 0.62], ["O", 0.8979, 0.4765, 0.4462], ["Nb", 0.7178, 0.7261, 0.5857], ["Nb", 0.1965, 0.3903, 0.6659], ["Y", 0.0988, 0.6425, 0.4109], ["O", 0.4433, 0.0132, 0.8394], ["O", 0.073, 0.1656, 0.6444], ["O", 0.6226, 0.5834, 0.7661], ["O", 0.3464, 0.1719, 0.641], ["Y", 0.2655, 0.7321, 0.6538], ["Nb", 0.6918, 0.454, 0.5528], ["O", 0.026, 0.7909, 0.4399], ["O", 0.9034, 0.5386, 0.6712], ["O", 0.7699, 0.1207, 0.5247], ["O", 0.6221, 0.112, 0.6265], ["Nb", 0.467, 0.2879, 0.3329], ["Y", 0.8313, 0.3255, 0.6393], ["O", 0.6526, 0.6011, 0.528], ["O", 0.3593, 0.9459, 0.7209], ["O", 0.1418, 0.6981, 0.498], ["Nb", 0.0226, 0.5106, 0.2919], ["Nb", 0.0728, 0.1595, 0.7757], ["O", 0.7647, 0.962, 0.2892], ["O", 0.2026, 0.7765, 0.7961], ["O", 0.5672, 0.8731, 0.3578], ["O", 0.0099, 0.1138, 0.5239], ["O", 0.5556, 0.305, 0.703], ["O", 0.7408, 0.1646, 0.3328], ["O", 0.6117, 0.0298, 0.7512], ["O", 0.0632, 0.1774, 0.3298], ["O", 0.1241, 0.402, 0.2681], ["O", 0.6152, 0.085, 0.2398], ["O", 0.4927, 0.8451, 0.6559], ["Y", 0.5269, 0.6645, 0.7115], ["O", 0.5335, 0.7809, 0.2372], ["Nb", 0.9672, 0.7104, 0.6517], ["O", 0.6661, 0.3897, 0.6223], ["O", 0.7219, 0.195, 0.8451], ["O", 0.3902, 0.5831, 0.5106], ["O", 0.1383, 0.6461, 0.2457], ["Nb", 0.8631, 0.3018, 0.4825], ["Nb", 0.4794, 0.3622, 0.6434], ["O", 0.0582, 0.3836, 0.4929], ["Nb", 0.2081, 0.3933, 0.326], ["Nb", 0.5588, 0.4011, 0.7629], ["O", 0.4409, 0.2769, 0.8136], ["O", 0.8479, 0.639, 0.577], ["Nb", 0.4355, 0.9119, 0.7795], ["Nb", 0.7115, 0.409, 0.4169], ["O", 0.3033, 0.5732, 0.6873], ["Y", 0.463, 0.4553, 0.4787], ["O", 0.8123, 0.3705, 0.5463], ["O", 0.9443, 0.2034, 0.7987], ["O", 0.2227, 0.3667, 0.4072], ["O", 0.0878, 0.735, 0.5954], ["Nb", 0.444, 0.6975, 0.3856], ["O", 0.8441, 0.7877, 0.2634], ["Nb", 0.4739, 0.0163, 0.5761], ["O", 0.7159, 0.8806, 0.692], ["O", 0.2489, 0.629, 0.5831], ["O", 0.1668, 0.3129, 0.7359], ["Nb", 0.8452, 0.3037, 0.7931], ["O", 0.3023, 0.3667, 0.6153], ["O", 0.6589, 0.8332, 0.5496], ["O", 0.7092, 0.2438, 0.4378], ["O", 0.8367, 0.7669, 0.6572], ["O", 0.9142, 0.1909, 0.4358], ["O", 0.8534, 0.3835, 0.2612], ["O", 0.308, 0.6744, 0.4326], ["O", 0.4422, 0.8707, 0.5284], ["Nb", 0.0977, 0.0496, 0.3568], ["O", 0.4329, 0.4307, 0.7042], ["Nb", 0.5598, 0.2121, 0.8482], ["O", 0.8705, 0.9336, 0.5899], ["O", 0.9865, 0.6144, 0.3357], ["O", 0.6226, 0.3853, 0.4846], ["H", 0.2287, 0.7232, 0.2515], ["H", 0.8492, 0.7765, 0.2261], ["H", 0.9253, 0.7955, 0.2788], ["H", 0.7952, 0.8984, 0.2774], ["H", 0.1567, 0.7785, 0.7629], ["H", 0.1701, 0.8103, 0.8238], ["H", 0.0582, 0.5591, 0.802], ["H", 0.2583, 0.1891, 0.8362]]}, "definitions": "The barrier for holes is the channel's valence edge less the insulator's, and that for electrons is the insulator's conduction edge less the channel's. By our own rule, the glass's valence edge passes over one filled level for every 20 anions, which in oxides usually puts it 0.2 to 0.7 eV under the highest, and with nitrogen can put it further. Its conduction edge passes over up to as many empty levels that are spread over fewer than ten atoms.", "run_times": ["r²SCAN and HSE06 on the channel in our DFT code, 2 runs (3 to 12 atoms): 24 to 45 s each on 16 vCPUs (AMD EPYC, Intel Xeon).", "melt, quench and vibrations of the glass with PET-MAD, 6 runs (99 atoms): 2,454 to 2,585 s each on 4 vCPUs (AMD EPYC).", "r²SCAN relaxation of the glass in our DFT code, 6 runs (99 atoms): 217 to 1,347 s each on 16 vCPUs (AMD EPYC, Intel Xeon).", "levels of the glass in our DFT code, once with HSE06 and twice with dielectric-dependent PBE0, 6 runs (99 atoms): 314 to 1,065 s each on 16 vCPUs (AMD EPYC, Intel Xeon).", "melt and quench of the film with PET-MAD, 16 runs (131 atoms): 2,088 to 4,476 s each on 4 vCPUs (AMD EPYC).", "relaxation of the sheet on the film with PET-MAD and D3, 16 runs (167 atoms): 264 to 765 s each on 4 vCPUs (AMD EPYC, Intel Xeon).", "r²SCAN+rVV10 relaxation of the stack in our DFT code, 16 runs (167 atoms): 78 to 166 s each on 16 vCPUs (AMD EPYC)."]}